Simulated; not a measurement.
{"step": "Ir(cod)(Cp)* + O* → Ir(cyclo[CCHCHCHCH])(cod)* + OH*", "covered_by": "O*, 12 in the cell, or 7.4 a nm²", "abbreviations": {"cod": "1,5-cyclooctadiene, C8H12", "Cp": "cyclopentadienyl, C5H5"}, "face": "Ir(111)", "about": "Part of a network of reactions for the thermal atomic layer deposition of Ir on itself. The slab was cut from the crystal at rev-vdW-DF2's lattice (a = 3.859 Å), and is 11.1 Å thick, with its lowest 67% of atoms held. In rev-vdW-DF2's tests of this slab with Cl, CO and an adatom, a finer k-mesh than the energies' moved an energy of adsorption by up to 0.02 eV (1.0%), a wider cell (where the site was the same) by 0.05 eV (2.3%), and more held layers by 0.06 eV (2.9%), where the percentages are of those energies' mean size.", "method": "Plane-wave PAW DFT in our DFT code. rev-vdW-DF2 made the structures and vibrations, from starts that learned potentials proposed, and r²SCAN+rVV10, optB88-vdW and RPBE are single points on those structures. optB88-vdW is close kin to rev-vdW-DF2, so their agreement shows little. RPBE has no dispersion, so it binds large fragments too weakly, to the slab and to each other. A star marks what is adsorbed. Energies are electronic, with no zero-point energy unless they say so. PET-MAD ran with D3 dispersion. The slab is Ir150, with its lowest 100 atoms held, in a cell of 1.61 nm² by 32.5 Å, with a dipole correction. Its k-mesh is 2×2 shifted for structures and 3×3 shifted for energies, which are extrapolated from a Gaussian smearing of 0.2 eV. Each energy had a search for lower electronic states. rev-vdW-DF2's also tested for a magnet, and the other methods have spin only where it found one. In a bond or a structure the slab's atoms are marked (s) and the layer's (l), and z is from the slab's highest atom under the layer alone. Atoms count as bonded within 1.22 times the sum of their covalent radii plus 0.1 Å, and hollows of different stacking aren't told apart. Wavenumbers are with the slab held still, so by the reduced mass the stretch of a bond to one of its atoms is too low, by up to about half where that atom is much the lighter. The layer is held still too, so the stretch of a heavy atom's bond to one of its light atoms can be several times too low. The layer's copies are spectators, and whatever the equation names is added to them. Every structure has that same count, which stay whole on the slab but are arranged anew, and its energy is taken against the layer alone, as its own search arranged it, which needn't be the lowest way. What is added can squeeze the spectators into the rest of a small cell, which can cost more than on a wide face at this coverage. Only a metal atom that is added, bare or in a complex, may bond to spectators, and not if one of its ligands is their like. Any other bond to one counts as another species, and so as another step. Whether such a layer would form, or last at a process's temperature, isn't tested here. Each reactant and product is at its lowest found, in a cell of its own with the whole layer. But Ir(cod)(Cp)* was sought by landing the free molecule, so a lower form may lie behind a barrier. A path may pass through such a form, and the values still count from the given one.", "the_layer_alone_in_rev-vdW-DF2": {"copies_by_their_bonds": {"O to 3 Ir": 12}}, "search": "The learned potential PET-MAD began 18 scans and 40 guesses with the bonds half made, tried tops in 80 further arrangements of the spectators, and refined the lowest. DFT tried 3 of its lowest paths, and a lower one may exist. Moves between sites, of the spectators too, are taken to be faster than the step.", "known_errors": ["Against 15 barriers of small molecules on Ru, Rh, Ir and NiAl, derived from measurements (three are those of functionals that match molecular beams, one of them RPBE), the mean absolute error was 0.41 eV (46% of the mean size) in rev-vdW-DF2, 0.50 (55%) in r²SCAN+rVV10, 0.35 (39%) in optB88-vdW and 0.16 (18%) in RPBE. On average rev-vdW-DF2 put the 7 from the gas 0.56 eV (77%) too low, the 5 splittings on the surface 0.29 eV (31%) too low and the 3 recombinations 0.28 eV (22%) too high. In rev-vdW-DF2, 29 differences between them of over 0.2 eV (0.87 on average) were 58% off, and 86% had the right sign. So rev-vdW-DF2 missed our pass mark (0.2 eV and 25%, with differences under 50% off and 85% right in sign). RPBE met it. Trends between faces are barely tested. No measured case had a halogen, a precursor or a large ligand, or was on Mo or a silicide.", "In all 26 whole reactions that were checked against tabulated enthalpies (of metal halides, carbonyls and RuO₄), all four methods put the way from the gaseous precursor to the film too far uphill, by a mean 1.6 to 1.9 eV a molecule (47% to 57% of the mean size). Their spread doesn't show this error, and how it's shared among the steps is unknown.", "That check is of clean faces. Among spectators only two values were checked, water's binding among O on Ru and CO's barrier to burning among O on Rh (with 0.44 of a layer, against the measured 0.5), and the mean absolute error was 0.18 eV (20% of the mean size) in rev-vdW-DF2, 0.33 (37%) in r²SCAN+rVV10, 0.18 (21%) in optB88-vdW and 0.27 (30%) in RPBE. These are too few for a pass.", "A lower arrangement may exist. A fragment that is no step's reactant has seldom had such a start.", "Of 161 random states and tops on covered faces, a search twice as long from another seed found one lower by over 0.1 eV for 29 (18%), by 1.12 eV at most, and only a higher one for 25. It found one for 1 of the 2 that had none.", "In 14 random cases with no spin in the narrower cells, VASP's r²SCAN+rVV10 gave the saddles' heights over their two ends within 0.008 eV of this program's on average (1.0% of their mean size), and 0.04 eV at worst."], "outcome": "The top is a saddle that was converged on DFT's forces, with a negative curvature along its mode. DFT relaxations from its two sides gave the structures before and after it. Those could stop at 0.05 eV/Å, so either may be a shelf and no true minimum.", "top_above_the_reactants_eV": {"covered": {"rev-vdW-DF2": 0.73, "r²SCAN+rVV10": 0.79, "optB88-vdW": 0.75, "RPBE": 0.81, "range": "0.08 eV, 10% of their mean size (0.06 eV without RPBE)"}}, "rates": {"about": "By transition-state theory, at kT/h over the highest in free energy of the top and the two sides, with no tunnelling, diffusion or count of equivalent paths. Where two fragments meet, a constant is per site, and is to be multiplied by both coverages. The adsorbate's atoms vibrate harmonically on a rigid slab, with imaginary modes and those under 50 cm⁻¹ raised to that, which understates the entropy of what is loosely bound. They leave out the layer's own vibrations and the entropy of its arrangements. The products apart have no energy here, so no rise to them is counted.", "°C": [200, 300, 400], "forward": {"rev-vdW-DF2_zero_point_change_to_the_top_eV": -0.13, "rev-vdW-DF2_prefactor_over_the_top_at_300_°C_per_s": "6.2e+12", "log10_rate_constant_per_s": {"rev-vdW-DF2": [6.3, 7.5, 8.3], "r²SCAN+rVV10": [5.6, 6.9, 7.9], "optB88-vdW": [6.1, 7.3, 8.2], "RPBE": [5.5, 6.8, 7.8], "range": [0.8, 0.7, 0.5], "range_without_RPBE": [0.7, 0.6, 0.4]}}}, "in_rev-vdW-DF2": {"apart": {"Ir(cod)(Cp)*": "C to 1 Ir", "O*": "O to 3 Ir"}, "along_the_path": {"before": {"eV_against_the_top_on_the_structures_mesh": -0.25, "parting_C26–H27_Å": 1.17, "forming_H27–O32_Å": 2.17, "bonded": "C to 1 Ir; O to 3 Ir"}, "top": {"eV_against_the_top_on_the_structures_mesh": 0.0, "parting_C26–H27_Å": 1.34, "forming_H27–O32_Å": 1.44, "bonded": "C to 1 Ir; O to 2 Ir"}, "after": {"eV_against_the_top_on_the_structures_mesh": -0.62, "parting_C26–H27_Å": 2.28, "forming_H27–O32_Å": 1.03, "bonded": "C to 1 Ir; O to 2 Ir"}}, "at_the_top": {"bonds_to_the_slab_Å": {"C26–Ir(s)": [2.13], "O32–Ir(s)": [2.03, 2.03]}, "own_bonds_Å": {"Ir1–C2": 2.13, "Ir1–C4": 2.15, "C2–C4": 1.43, "C4–C6": 1.52, "C6–C9": 1.54, "Ir1–C12": 2.14, "C9–C12": 1.51, "Ir1–C14": 2.14, "C12–C14": 1.43, "C14–C16": 1.53, "C2–C19": 1.52, "C16–C19": 1.54, "Ir1–C22": 2.3, "Ir1–C24": 2.21, "C22–C24": 1.42, "Ir1–C26": 2.27, "C24–C26": 1.48, "C26–H27": 1.34, "Ir1–C28": 2.22, "C26–C28": 1.48, "Ir1–C30": 2.31, "C22–C30": 1.43, "C28–C30": 1.42}, "bader_charge_e": -0.18, "bader_charges_e": {"Ir1": 0.57, "C2": -0.09, "C4": -0.09, "C6": 0.05, "C9": 0.06, "C12": -0.08, "C14": -0.09, "C16": 0.05, "C19": 0.06, "C22": -0.06, "C24": -0.11, "C26": -0.27, "C28": -0.1, "C30": -0.05, "O32": -0.8}, "work_function_eV": {"the_layer_alone": 6.26, "with_it": 4.78}, "wavenumbers_cm-1": "929i 23 31 52 58 64 85 134 167 170 193 225 245 255 284 309 331 361 369 393 395 404 482 485 513 552 556 590 644 679 691 775 799 803 804 818 819 825 834 863 870 884 891 900 904 960 967 975 990 995 997 1023 1045 1056 1076 1080 1094 1147 1160 1169 1195 1196 1218 1225 1252 1278 1285 1312 1314 1327 1345 1351 1390 1396 1404 1420 1429 1434 1440 1462 2904 2906 2942 2955 2958 2976 2989 2994 3009 3012 3023 3030 3127 3129 3140 3151", "to_the_nearest_spectators_Å": ["H25–O(l) 2.42", "H29–O(l) 2.46", "H20–O(l) 3.15"], "structure_Å": "Ir1 0.00 0.00 4.15; C2 -1.49 1.49 4.46; H3 -2.38 1.25 3.86; C4 -1.31 0.76 5.68; H5 -2.06 0.00 5.92; C6 -0.59 1.36 6.89; H7 -1.08 1.02 7.81; H8 -0.70 2.45 6.87; C9 0.90 0.97 6.91; H10 1.50 1.71 7.47; H11 1.01 0.01 7.45; C12 1.46 0.77 5.52; H13 2.36 0.15 5.48; C14 1.28 1.69 4.44; H15 2.04 1.66 3.65; C16 0.54 3.02 4.56; H17 0.99 3.74 3.86; H18 0.70 3.44 5.57; C19 -0.97 2.90 4.25; H20 -1.14 3.16 3.20; H21 -1.55 3.61 4.86; C22 0.75 -2.17 4.03; H23 1.40 -2.64 4.77; C24 1.19 -1.39 2.92; H25 2.23 -1.19 2.68; C26 0.03 -0.97 2.10; H27 0.01 0.36 2.06; C28 -1.12 -1.45 2.91; H29 -2.17 -1.29 2.65; C30 -0.67 -2.21 4.02; H31 -1.31 -2.70 4.74; O32 0.03 1.71 1.56; Ir(s) 0.03 -0.92 -0.03; Ir(s) -1.27 1.55 0.00; Ir(s) 1.35 1.60 0.01; O(l) 2.72 0.69 1.22; O(l) -2.67 0.67 1.24; O(l) 0.01 5.36 1.26"}}, "notes": ["Some of the clean face's values are from a cell of another width.", "The clean face's top is no saddle."], "run_times": ["a search for a fragment's layers with the learned potential PET-MAD (179 atoms): 2,130 s on 16 vCPUs (AMD EPYC).", "anneals by molecular dynamics, and relaxations with a learned potential, and not DFT (162 atoms): 146 s on one shared H100.", "relaxations with a learned potential, and not DFT (162 atoms): 1 s on one shared H100.", "rev-vdW-DF2 relaxation of a slab in our DFT code, 4 runs (162 atoms): 179 to 242 s each on 16 vCPUs (AMD EPYC).", "a run of our DFT code that needed more memory, 3 runs (162 to 194 atoms): 199 to 467 s each on 16 vCPUs (AMD EPYC, Intel Xeon).", "rev-vdW-DF2 single point on a slab in our DFT code, with a search for lower electronic states, 3 runs (162 to 194 atoms): 723 to 3,397 s each on 32 vCPUs (AMD EPYC, Intel Xeon).", "a search for a fragment's poses with the learned potential PET-MAD (181 atoms): 1,373 s on 16 vCPUs (AMD EPYC).", "a search for a step's saddles with the learned potential PET-MAD, 2 runs (182 to 194 atoms): 4,702 to 6,395 s each on 16 vCPUs (AMD EPYC).", "a search for a fragment's poses among spectators with the learned potential PET-MAD (193 atoms): 1,019 s on 16 vCPUs (Intel Xeon).", "rev-vdW-DF2 search for a saddle and its ends in our DFT code, with the learned potential PET-MAD choosing the steps (194 atoms): 6,335 s on 16 vCPUs (Intel Xeon).", "r²SCAN+rVV10 single point on a slab in our DFT code, with a search for lower electronic states, 2 runs (162 to 194 atoms): 824 to 968 s each on 16 vCPUs (AMD EPYC).", "optB88-vdW single point on a slab in our DFT code, with a search for lower electronic states, 2 runs (162 to 194 atoms): 267 to 341 s each on 16 vCPUs (AMD EPYC).", "RPBE single point on a slab in our DFT code, with a search for lower electronic states, 2 runs (162 to 194 atoms): 201 to 351 s each on 16 vCPUs (AMD EPYC, Intel Xeon).", "rev-vdW-DF2 single point on a slab in our DFT code, with a search for lower electronic states (162 atoms): 91 s on 16 vCPUs (AMD EPYC).", "rev-vdW-DF2 force constants of an adsorbate by finite differences in our DFT code, 6 runs (194 atoms): 1,654 to 6,959 s each on 16 vCPUs (AMD EPYC, Intel Xeon)."]}